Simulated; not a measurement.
{"formula": "La8PTe4S3", "space_group": "R-3m", "property": "pair of antisites", "of": {"defect": "La and Te on each other's sites", "ends_as": "another defect, in which an exchanged atom lies far from the site that it was given", "charge": 0}, "method": {"name": "r²SCAN+rVV10 supercell, relaxed in a fixed cell", "program": "dft", "known_error": "It wasn't checked against measurement; in our tests larger cells changed it by up to 0.52 eV, and may change it by more where the two atoms aren't neighbours or leave their sites."}, "notes": ["Two nearby atoms of unlike elements, from among La and Te, were exchanged in a supercell of 64 atoms that repeats every 12.4 Å, and all atoms were relaxed in the fixed cell.", "An element's sites are numbered in the order in which the structure lists them.", "The values leave out spin–orbit coupling."], "structure": {"cell": {"a": 8.639, "c": 21.993}, "sites": [["La", "6c", 0, 0, 0.2628], ["La", "18h", 0.1657, 0.8343, 0.0707], ["P", "3a", 0, 0, 0], ["Te", "3b", 0, 0, 0.5], ["Te", "9d", 0.5, 0, 0.5], ["S", "9e", 0.5, 0, 0]], "relaxed_in": "r²SCAN+rVV10", "starting_structure": "a calculated one from the Alexandria database"}, "values": {"energy_to_exchange_two_nearby_atoms_eV": 6.48}, "ground_state": {"method": "r²SCAN+rVV10", "program": "dft", "energy_above_hull_meV_per_atom": 0, "magnetic_order": "none"}, "notes_on_the_results": {"notes": ["The cheapest pair that stays exchanged is La1–Te2 (3.27 Å), whose exchange takes 6.48 eV.", "The exchanged La ends 1.5 Å from the site that it was given, so the energy is that of what the swap turns into, and not of a plain pair of antisites. The distances that shorten by 0.4 Å or more, to under 3.6 Å, are 1 La–Te from 3.99 to 3.11 Å, 4 La–Te from 4.32 to 3.15 Å and 1 La–P from 4.43 to 3.13 Å. In all, 1 Te and 1 La move by 1.3 to 1.5 Å.", "A learned potential (PET-OMat) gave DFT its first guesses, and found no other low minimum by pushing the atoms around this pair, leaving aside any in which it goes back. Also relaxed: La2–Te1 (3.28 Å), 0.37 eV higher; La2–Te2 (5.22 Å), 2.45 eV higher; La2–Te2 (5.40 Å) from its first guess, 2.45 eV higher; La2–Te2 (5.40 Å) from a pushed guess, 2.51 eV higher; La2–Te2 (5.42 Å), 2.52 eV higher. Part of that comparison is only on the relaxation's coarser k-points. La2–Te2 (3.26 Å) doesn't count, since on relaxing one of the two atoms goes back to its own site. Further pairs were relaxed only with that potential, which puts La1–Te1 (5.42 Å) and La1–Te1 (5.22 Å) higher, though it can misrank them."]}, "run_times": {"this_property": ["The learned potential PET-OMat, relaxations of a supercell with an antisite pair, 2 runs (64 atoms): 50 s (3 defect positions) and 65 s (5 defect positions) on 16 vCPUs (AMD EPYC).", "r²SCAN+rVV10 relaxation in a fixed cell, 10 runs (64 atoms, 3×3×3 k-mesh): from 2.3 min (5 steps) to 10 min (19 steps) on 16 vCPUs, summing to 45 min.", "r²SCAN+rVV10 single point, 5 runs: from 9 s (16 atoms, 108 k-points) to 5.6 min (64 atoms, 108 k-points) on 16 vCPUs, summing to 17 min.", "r²SCAN+rVV10 single point, 2 runs (64 atoms, 108 k-points): 5.2 to 5.3 min each on 32 vCPUs (Intel Xeon).", "Together these used 23 vCPU-hours.", "Its runs, timed or not, include those on the perfect crystal."]}}